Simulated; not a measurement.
{"formula": "Li2PaSnCl8", "space_group": "P-1", "property": "Mössbauer parameters", "of": {"nucleus": "119Sn"}, "method": {"name": "r²SCAN+rVV10", "program": "dft", "known_error": "In our tests its isomer shifts missed 27 measured ones by 0.12 mm/s on average, and its splittings were typically a quarter off, and too large for tin(II)."}, "notes": ["The parameters are for atoms at rest. Velocities are for the γ ray of 23.87 keV. The splitting has the sign of eQVzz, for the excited level's tabulated quadrupole moment Q of −132 mb (Stone, IAEA, INDC(NDS)-0833, 2021).", "The hyperfine field rests on the calculated magnetic order, leaves out its orbital and dipolar parts, and isn't given as a value. At Sb in Pd₂MnSb it was 15% too large (Phys. Rev. C 13, OSTI 7362589).", "The isomer shift is against CaSnO₃ or SnO₂, from the density at the nucleus by a straight line that is fitted to the measured shifts of 27 sites. How well it ranks similar crystals hasn't been tested.", "Spin–orbit coupling is left out, which can move the gradients at and beside Pa and Sn. In our tests it moved some heavy elements' by next to nothing, and Bi's in Bi₂Se₃ by over half.", "The gradients are those of the magnetic state, whose order, uneven filling of the orbitals or slight distortion can give a site a gradient or an asymmetry that the structure's symmetry forbids.", "The remaining notes are on the crystal's structure and ground state.", "Few compounds of Pa have been made, so a missing competing phase is likelier than usual.", "A partly filled 5f shell has several states in r²SCAN, and a calculation can end in one that is up to 0.1 eV per atom above the lowest, with another gap and another ranking of the magnetic orders.", "r²SCAN puts the filled 5f levels of protactinium too high and the empty ones too low, so the real gap may be much wider than r²SCAN's, as it was by 1.5 to 2 eV in our tests of three dioxides.", "With spin–orbit coupling a gap in r²SCAN+rVV10 is usually too narrow, so it needn't be nearer the real one than the gap without.", "r²SCAN+rVV10 can choose the wrong magnetic order, or give one to a crystal that really has none."], "caution": "The crystal's structure or ground state is in some doubt; see the notes after the results.", "values": {"sites": {"Sn": {"isomer_shift_mm_per_s": 4.34, "quadrupole_splitting_mm_per_s": 0.85, "Vzz_1e21_V_per_m2": -9.43, "asymmetry": 0.72, "Vzz_axis": "towards a neighbouring Cl", "contact_hyperfine_field_T": null}}}, "structure": {"cell": {"a": 6.326, "b": 6.507, "c": 8.474, "alpha": 72.08, "beta": 90.1, "gamma": 78.72}, "sites": [["Li", "2i", 0.4561, 0.3586, 0.6737], ["Pa", "1a", 0, 0, 0], ["Sn", "1b", 0, 0, 0.5], ["Cl", "2i", 0.1142, 0.2347, 0.1786], ["Cl", "2i", 0.1017, 0.2594, 0.7047], ["Cl", "2i", 0.3873, 0.7487, 0.053], ["Cl", "2i", 0.4107, 0.7393, 0.5557]], "relaxed_in": "r²SCAN+rVV10", "starting_structure": "a calculated one from the Alexandria database"}, "ground_state": {"method": "r²SCAN+rVV10", "program": "dft", "energy_above_hull_meV_per_atom": 58, "magnetic_order": "ferromagnetic", "kind_of_order_is_decided_in_this_method": false}, "notes_on_the_results": {"notes": ["At Sn the calculation gives a contact hyperfine field of −3.3 T, counted as positive along the crystal's net spin moment.", "By Löwdin's projections, Sn's valence shell holds 1.95 s and 1.26 p electrons, of which the p orbital along the axis of Vzz holds 0.47 electrons, and the two across it 0.39 each on average. These counts move charge from anions to cations, so they compare only between sites with like neighbours, and to about 0.03 electron. In our tests an imbalance of under 0.2 electron followed the gradient poorly. In a few test crystals an s electron was worth about +3.6 mm/s of shift, and a p electron −0.4.", "The remaining notes are on the crystal's structure and ground state.", "The ground state's moments on protactinium are the spins alone, without the orbital moments that spin–orbit coupling brings. The real moments on protactinium, and their order, may be quite different, or they may vanish.", "The magnetic order is undecided, since the lowest states are too close to rank with confidence."]}, "run_times": {"this_property": ["r²SCAN+rVV10 single point with electric field gradients (12 atoms, 120 k-points, spin-polarised): 65 s on 16 vCPUs (Intel Xeon).", "r²SCAN+rVV10 single point (12 atoms, 120 k-points, spin-polarised): 68 s on 16 vCPUs (Intel Xeon).", "Together these used 35 vCPU-minutes."]}}